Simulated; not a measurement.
{"formula": "InTa3O9", "space_group": "P2_1/m", "property": "large polarons", "method": {"name": "r²SCAN, by Fröhlich's model and Feynman's solution of it, from the band masses, the Born charges and the vibrations at Γ", "program": "dft", "known_error": "In our tests on six simple semiconductors and halides, the electrons' coupling lay within 20% of the value that follows from measurements in five (listed by Devreese, arXiv:cond-mat/0004497) and was half of it in CuCl (whose measured phonon we took from memory), and holes, edges of d or f bands and compounds of Pb, Bi or Po weren't tested."}, "notes": ["The values leave out spin–orbit coupling.", "The remaining notes are on the crystal's structure and ground state.", "In a wide-gap oxide of Ti, V, Nb, Ta, Mo or W, the gap in r²SCAN is typically 0 to 15% below the measured edge of absorption, by our tests."], "caution": "The crystal's structure or ground state is in some doubt; see the notes after the results.", "structure": {"cell": {"a": 5.126, "b": 7.393, "c": 8.279, "beta": 91.99}, "sites": [["In", "2e", 0.0268, 0.25, 0.4411], ["Ta", "2a", 0, 0, 0], ["Ta", "4f", 0.474, 0.0078, 0.6964], ["O", "2e", 0.1083, 0.25, 0.9766], ["O", "2e", 0.3244, 0.25, 0.6502], ["O", "2e", 0.3955, 0.25, 0.3177], ["O", "4f", 0.15, 0.5691, 0.7854], ["O", "4f", 0.2552, 0.5527, 0.4718], ["O", "4f", 0.3287, 0.5601, 0.1204]], "relaxed_in": "r²SCAN", "starting_structure": "a calculated one from the Materials Project"}, "values": {"electron_frohlich_coupling": null, "electron_polaron_binding_meV": null, "electron_polaron_mass_m_e": null, "hole_frohlich_coupling": null, "hole_polaron_binding_meV": null, "hole_polaron_mass_m_e": null, "mean_longitudinal_polar_phonon_meV": null}, "ground_state": {"method": "r²SCAN", "program": "dft", "energy_above_hull_meV_per_atom": 55, "magnetic_order": "none"}, "notes_on_the_results": {"notes": ["A vibration at Γ is imaginary, at 32i cm⁻¹, so the crystal would distort. That vibration's kinetic energy is 93% Ta. The model can't be solved with that vibration. ε∞, which doesn't depend on the vibrations, is 5.10.", "The remaining notes are on the crystal's structure and ground state.", "Learned potentials relaxed some other structures of this formula and put them higher, and DFT didn't calculate them, so one may still be lower."]}, "run_times": {"this_property": ["r²SCAN DFPT Γ-point phonons, permittivity and Born charges with their ground state (26 atoms, 36 k-points, further k-points of its own for the field's response): 1.8 min on 16 vCPUs (AMD EPYC).", "r²SCAN DFPT Γ-point phonons with their ground state (26 atoms, 112 k-points): 2.9 min on 16 vCPUs (AMD EPYC).", "r²SCAN single point with band energies, 5 runs (26 atoms, 36 k-points): from 9 s (bands at 34 k-points) to 26 s (bands at 105 k-points) on 16 vCPUs (AMD EPYC), summing to 80 s.", "Together these used 96 vCPU-minutes."]}}